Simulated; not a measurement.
{"formula": "TiTaSbO6", "space_group": "P-1", "property": "refractive index and optical absorption", "method": {"name": "r²SCAN by independent particles, moved to HSE06's gap, without excitons, local fields, phonons or spin–orbit coupling", "program": "dft", "known_error": "In our tests on 54 crystals with direct gaps over 1.2 eV, it missed the refractive index measured below the gap by 3% on average, while Abbe numbers were about a quarter too high, and absorption near the edge was often only half the measured."}, "notes": ["If p, d or f levels of Sb form a band edge, spin–orbit coupling mixes them, which can shrink the spread between polarisations.", "The onsets share the error of HSE06's gap. In our tests on 25 oxides of early transition metals to which it gave 2 to 4 eV, HSE06 missed the measured gap, mostly an edge of absorption, by 0.4 eV on average, and was usually too wide.", "Coordinates of k are in the reciprocal axes of the conventional cell.", "The remaining notes are on the crystal's structure and ground state.", "The gap in r²SCAN is typically 20 to 30% too narrow, by our tests."], "values": {"refractive_index_at_long_wavelengths": 2.29, "electronic_permittivity": 5.24, "refractive_index_at_589_nm": 2.38, "refractive_index_at_589_nm_by_polarisation": {"at 15° from a": 2.33, "at 28° from c": 2.36, "at 32° from b": 2.45}, "birefringence_at_long_wavelengths": 0.103, "birefringence_at_589_nm": 0.125, "abbe_number": 20, "onset_of_direct_absorption_at_1_per_μm_eV": 3.76, "onset_above_band_gap_eV": 0.08, "onset_of_direct_absorption_at_10_per_μm_eV": 4.07, "direct_absorption_at_589_nm_per_μm": 0, "efficiency_of_an_ideal_solar_cell_0.5_μm_thick_by_direct_absorption_percent": 0.3}, "structure": {"cell": {"a": 4.837, "b": 5.507, "c": 8.65, "alpha": 91.55, "beta": 106.26, "gamma": 90.38}, "sites": [["Ti", "2i", 0.0643, 0.3274, 0.1528], ["Ta", "2i", 0.4138, 0.1752, 0.8482], ["Sb", "2i", 0.2981, 0.7424, 0.4991], ["O", "2i", 0.0945, 0.9244, 0.7772], ["O", "2i", 0.1741, 0.4311, 0.7743], ["O", "2i", 0.2214, 0.6527, 0.0606], ["O", "2i", 0.3424, 0.1514, 0.063], ["O", "2i", 0.3502, 0.4161, 0.3625], ["O", "2i", 0.4863, 0.0865, 0.6365]], "relaxed_in": "r²SCAN", "starting_structure": "a calculated one from the Materials Project"}, "ground_state": {"method": "r²SCAN", "program": "dft", "energy_above_hull_meV_per_atom": 8, "magnetic_order": "none"}, "notes_on_the_results": {"notes": ["Every transition is moved up by 0.91 eV, which makes the least direct gap 3.76 eV, as in HSE06. The band gap in HSE06 is 3.68 eV, and without phonons nothing is absorbed between the two.", "The transition across r²SCAN's least direct gap, at the zone-boundary point k = (0, 0, 0.5), is allowed: its Kane energy 2|p|²/m is 1.39 eV, as a mean over polarisations. That is summed over the 2 transitions within about 0.03 eV of the lowest.", "Some polarisation reaches 1 per μm at 3.76 eV, and at 3.99 eV all of them do, a spread of 0.23 eV. The first polarisation lies at 25° from c and the last at 10° from a, 86° apart.", "Up to 11 eV, the mean ε₂, smoothed, has a peak of 7.0 at 6.4 eV."]}, "run_times": {"this_property": ["HSE06 single point with band energies (18 atoms, 48 k-points, bands at 5 k-points): 34 s on 16 vCPUs (AMD EPYC).", "r²SCAN single point with independent-particle optics, 2 runs (18 atoms, 72 k-points): 37 s (1 k-point for the optics, 48 empty bands) and 9.6 min (70 empty bands) on 4 vCPUs (AMD EPYC).", "Together these used 50 vCPU-minutes."]}}